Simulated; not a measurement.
{"formula": "CsCo2Se3", "space_group": "Cmcm", "property": "magnetic ordering temperature, exchange couplings and magnons", "method": {"name": "r²SCAN linear response, with a classical Monte Carlo", "program": "The DFT code and UppASD 6.0.2"}, "notes": ["The spins are turned slightly, with all the electrons free to relax, and the energy is mapped on E = −Σ J e·e over pairs of unit vectors, so a positive J favours parallel spins.", "The model leaves out anisotropy, which can hold a collinear order against a small gain.", "The Curie–Weiss temperature is much rougher than an ordering temperature, and can have the wrong sign where couplings compete.", "A coupling's neighbours are the number of such pairs that an atom of its first site has, on average.", "An element's sites are numbered as they come in the structure.", "The remaining notes are on the crystal's structure and ground state.", "r²SCAN+rVV10 can give a metal moments that are too large, or that the real one lacks, and can choose the wrong order."], "caution": "Some of these results are doubtful; see the notes after them.", "values": {"neel_temperature_K": null, "mean_field_temperature_K": null, "curie_weiss_temperature_K": -331, "model_keeps_the_order": false, "magnon_bandwidth_meV": null, "mean_spins_with_what_they_induce_μB": {"Co": 2.81}, "chief_couplings": [{"pair": "Co–Co", "distance_Å": 2.72, "neighbours": 2, "spins": "parallel", "J_meV": -6.7}, {"pair": "Co–Co", "distance_Å": 2.77, "neighbours": 1, "spins": "opposed", "J_meV": 18.6}, {"pair": "Co–Co", "distance_Å": 3.88, "neighbours": 2, "spins": "opposed", "J_meV": -54.8}, {"pair": "Co–Co", "distance_Å": 5.45, "neighbours": 2, "spins": "parallel", "J_meV": 10.8}, {"pair": "Co–Co", "distance_Å": 6.11, "neighbours": 2, "spins": "opposed", "J_meV": 21.9}, {"pair": "Co–Co", "distance_Å": 8.17, "neighbours": 2, "spins": "parallel", "J_meV": -12.1}, {"pair": "Co–Co", "distance_Å": 8.31, "neighbours": 2, "spins": "opposed", "J_meV": -2.8}, {"pair": "Co–Co", "distance_Å": 8.31, "neighbours": 2, "spins": "opposed", "J_meV": -0.5}, {"pair": "Co–Co", "distance_Å": 8.63, "neighbours": 2, "spins": "opposed", "J_meV": -11.0}]}, "structure": {"cell": {"a": 9.906, "b": 11.758, "c": 5.448}, "sites": [["Cs", "4c", 0, 0.1605, 0.25], ["Co", "8e", 0.3604, 0, 0], ["Se", "4c", 0, 0.6169, 0.25], ["Se", "8g", 0.2339, 0.8822, 0.25]], "relaxed_in": "r²SCAN+rVV10", "starting_structure": "a calculated one from the Open Quantum Materials Database"}, "ground_state": {"method": "r²SCAN+rVV10", "program": "dft", "energy_above_hull_meV_per_atom": 37, "magnetic_order": "antiferromagnetic"}, "notes_on_the_results": {"notes": ["In this calculation it is a metal. The moment on Se2 (0.46 μB) counts as induced, and not as a spin. Induced moments are by Hirshfeld's partitioning.", "All of one atom's couplings add up to: Co +65.9 meV. In such a sum each counts as positive where it favours this order. The model fades them out between 12 and 24 Å, and each sum is of the faded ones, though the chief couplings are given whole. Couplings that aren't listed change these sums markedly. In the model, parallel spins lie 76 meV per spin above this order, with the structure held.", "Cooled in UppASD, the model ends in another collinear order, 130 meV per spin below this order. That gain is 79.2% of the cooled state's energy. In that state the Co–Co pairs at 6.11 Å that are opposed in this order have a mean cosine of +1.00, and the Co–Co pairs at 8.17 Å that are parallel in this order have a mean cosine of −1.00.", "In a classical Monte Carlo (UppASD) the cooled state orders at 876 K, against 1230 K in mean field. Since that state isn't the collinear order that was calculated, neither of its temperatures is given as a value. Couplings from small turns may not hold so far from the calculated order, so they suggest only that turning some spins would lower it. In two directions or three the order has next to no stiffness against a slow twist, since its couplings are weak there, or cancel. The Monte Carlo's figure then rests on what little holds the order together, and on the shape of the sample that was simulated, so it isn't given as a value. Whether and where the real crystal orders would also depend on quantum fluctuations and on the anisotropy, which is left out.", "The response is on a k-mesh of 360 points, with a smearing of 0.1 eV.", "A metal's distant couplings converge slowly. In our test on 142 metals of up to 16 atoms, by the force theorem, a k-mesh 1.5 times as fine, with the couplings faded out by 36 Å, changed the mean-field temperature by a median 1%. It changed those stiffnesses and magnon speeds that we would give as values by a median 3%, and one in ten by over 14%, and it reversed the order's stability against small turns in 9 of the metals.", "The remaining notes are on the crystal's structure and ground state.", "The ground state's bands, in r²SCAN+rVV10, touch or overlap only slightly, and that functional can close a real gap."]}, "run_times": {"this_property": ["r²SCAN single point (12 atoms, 54 k-points, spin-polarised, light settings): 46 s on 4 vCPUs (Intel Xeon).", "r²SCAN single point with exchange couplings (12 atoms, 360 k-points, spin-polarised): 11 min on 16 vCPUs (Intel Xeon).", "UppASD, classical Heisenberg Monte Carlo temperature scan with the model's ground state (4 spins and 1,450 couplings per cell, supercells of some thousands of spins): 6.5 min on 2 vCPUs (AMD EPYC).", "Together these used 3.3 vCPU-hours."]}}